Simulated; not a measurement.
{"formula": "CaAl4O7", "space_group": "C2/c", "property": "Bader charges", "method": {"name": "r²SCAN, with Bader's analysis of the density", "program": "our DFT code", "known_error": "In our tests on over 100 crystals, our DFT code's and VASP's mean charges of an element differed by 0.01 e in the median, and by about 0.3 e at most, in perchlorates, where our DFT code's match a calculation with all the electrons."}, "notes": ["Sites are numbered by element in the order of the structure's list, and are given only where an element's atoms differ by 0.05 e or more.", "A Bader charge is not an oxidation state: in a salt it's usually smaller, and in an alloy it also counts how the atoms share the space.", "Our own script averages the atoms' charges, and gives any maximum of the density on a bond between two like atoms of a non-metal or metalloid to those atoms.", "The remaining notes are on the crystal's structure and ground state.", "A crystal with this formula and space group has been made, but this one began from another, predicted structure, and needn't have the same arrangement of atoms.", "The gap in r²SCAN is typically 20 to 30% too narrow, by our tests."], "structure": {"cell": {"a": 12.647, "b": 9.104, "c": 5.207, "beta": 98.29}, "sites": [["Ca", "4e", 0, 0.1456, 0.25], ["Al", "8f", 0.1099, 0.4414, 0.5077], ["Al", "8f", 0.1704, 0.0938, 0.7213], ["O", "4e", 0, 0.4954, 0.25], ["O", "8f", 0.1147, 0.041, -0.0057], ["O", "8f", 0.1167, 0.2557, 0.5839], ["O", "8f", 0.1908, 0.4416, 0.2343]], "relaxed_in": "r²SCAN", "starting_structure": "a calculated one from the Open Quantum Materials Database"}, "values": {"mean_charges_e": {"Ca": 1.61, "Al": 2.57, "O": -1.7}, "charges_of_unlike_sites_e": {"O1": -1.73, "O2": -1.67, "O3": -1.68, "O4": -1.73}, "mean_basin_volumes_Å3": {"Ca": 12.2, "Al": 3.5, "O": 17.4}}, "ground_state": {"method": "r²SCAN", "program": "our DFT code", "energy_above_hull_meV_per_atom": 52, "magnetic_order": "none"}, "notes_on_the_results": {"notes": ["The remaining notes are on the crystal's structure and ground state.", "Another structure of this formula, a measured one (COD 3500014) in space group C2/c too but with its atoms arranged differently, lies 49 meV per atom below the crystal."]}, "run_times": {"this_property": ["Our DFT code, r²SCAN single point with Bader charges (24 atoms, 147 k-points): 9 s on 16 vCPUs (AMD EPYC)."]}}